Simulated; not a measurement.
{"formula": "MgMnAsO6", "space_group": "P-31c", "property": "magnetic ground state among collinear orders", "method": {"name": "r²SCAN+U (U = 1.7 eV on Mn)", "program": "dft", "known_error": "On oxides and halides with a U in our tests, it told rightly whether a magnet has a net moment or is an antiferromagnet in 158 of 184, missed measured ordered moments by 0.3 μB on average, and gave an order to 10 of 11 that really have none. Its competing phases and elements may have used one too. Put on one zero, their energies agreed within 0.13 meV per atom in nine of ten, but about one magnetic run in fifty ended in another state."}, "notes": ["The moments are spins alone, and a site's is that within a sphere whose radius is about 0.4 of its atom's shortest bond.", "The polarisation is averaged over about 0.1 eV."], "caution": "Some of these results are doubtful; see the notes after them.", "values": {"magnetic_order": "ferromagnetic", "kind_of_order_is_decided_in_this_method": true, "net_moment_μB_per_formula_unit": 2.0, "magnetisation_T": 0.26, "site_moments_μB": {"Mn": 2.53, "O": -0.14}, "spin_polarisation_at_fermi_level_percent": 100, "whole_band_gap_of_the_insulating_spin_eV": 3.2, "list_of_orders": [{"order": "parallel spins", "energy_meV_per_magnetic_atom": 0}, {"order": "spins opposed in none of the Mn–Mn pairs at 4.84 Å and half at 5.21 Å", "energy_meV_per_magnetic_atom": 62}, {"order": "spins opposed in 2/3 of the Mn–Mn pairs at 4.84 Å and 1/3 at 5.21 Å", "energy_meV_per_magnetic_atom": 106}, {"order": "spins opposed in 2/3 of the Mn–Mn pairs at 4.84 Å and half at 5.21 Å", "energy_meV_per_magnetic_atom": 114}]}, "structure": {"cell": {"a": 4.84, "c": 8.797}, "sites": [["Mg", "2b", 0, 0, 0], ["Mn", "2c", "1/3", "2/3", 0.25], ["As", "2d", "2/3", "1/3", 0.25], ["O", "12i", 0.0092, 0.3625, 0.6361]], "relaxed_in": "r²SCAN+U (U = 1.7 eV on Mn)", "starting_structure": "a calculated one from the Alexandria database"}, "ground_state": {"method": "r²SCAN+U", "program": "dft", "energy_above_hull_meV_per_atom": 100}, "notes_on_the_results": {"notes": ["By their coarse meshes of k-points, the list's energies can be several meV off.", "This is the lowest state found from 14 collinear starts. The list's distances and energies, per Mn, are from rougher runs with fewer k-points, on the structure relaxed from parallel spins. With the two compared states relaxed and with the full k-points, the best other state lies 45 meV per Mn higher. The list leaves out further states, from +138 up.", "The electrons with a U may settle in several states, and this is the lowest that a search found in this cell.", "It is a half-metal, with its gap in the minority spin.", "The crystal comes out as a metal with its U, which suits insulators: a U favours moments, and an order of charges or orbitals that would open a gap can be missed."]}}